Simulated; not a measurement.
{"formula": "Zr2VMo3", "space_group": "R-3m", "property": "surface energy and work function", "of": {"face": "(0 0 0 1)", "terminations": ["Zr, with V at 0.54 Å beneath it as cut", "3 Mo, with Zr at 1.63 Å beneath it as cut"]}, "method": {"name": "r²SCAN on a slab", "program": "dft", "known_error": "In our r²SCAN tests, work functions were 0.2 eV too low on average and up to 0.7 (37 faces of 16 crystals), and five elements' mean surface energies within 21% of measurement; compounds' are untested."}, "notes": ["The surface stress is rough: in our test on one face of a metal, it went from 0.8 to 1.9 N/m with the mesh and the thickness.", "The cut breaks 36.8 Zr–Mo (3.12 to 3.13 Å), 12.3 V–Mo (2.67 Å) and 4.1 Zr–Zr (3.27 Å) bonds per nm², for the two new faces together.", "The slab's two sides differ, so its energy and stress are their means, and any pair of numbers is in the order of the terminations.", "The slab is bare and stoichiometric. A learned potential (PET-OMat) chose its cut and starting positions, from which r²SCAN relaxed it, with its middle held. A reconstruction may have been missed, and no other thickness was tried."], "structure": {"cell": {"a": 5.317, "c": 13.082}, "sites": [["Zr", "6c", 0, 0, 0.375], ["V", "3a", 0, 0, 0], ["Mo", "9d", 0.5, 0, 0.5]], "relaxed_in": "r²SCAN", "starting_structure": "a calculated one from the Alexandria database", "slab": {"atoms": 24, "thickness_A": 17.4, "surface_cell": {"a": 5.32, "b": 5.32, "gamma": 120.0}}}, "values": {"mean_surface_energy_J_per_m2": 2.8, "work_function_eV": [3.37, 4.63], "mean_tensile_surface_stress_averaged_over_directions_N_per_m": 2.1, "outer_atoms_move_out_from_slab_middle_A": [{"Zr": -0.13}, {"Mo": -0.11}]}, "ground_state": {"method": "r²SCAN", "program": "dft", "energy_above_hull_meV_per_atom": 0, "magnetic_order": "none"}, "notes_on_the_results": {"notes": ["Another cut of this face gives 2.87 J/m²."]}, "run_times": {"this_property": ["The learned potential PET-OMat, first guess at the structure, which DFT may not use (6 atoms): 9 s on 4 vCPUs (AMD EPYC).", "The learned potential PET-OMat, screening and relaxations of candidate slabs, 4 runs (at most 112 atoms): from 37 s (1 face) to 2.1 min (12 faces) on 16 vCPUs, summing to 4.5 min.", "r²SCAN relaxation in a fixed cell, 6 runs (cell with vacuum): from 26 s (24 atoms, 49 k-points, 6 steps) to 2.0 min (48 atoms, 28 k-points, 7 steps) on 16 vCPUs (AMD EPYC), summing to 7.4 min.", "r²SCAN single point, 9 runs: from 27 s (24 atoms, 121 k-points, cell with vacuum) to 90 s (48 atoms, 66 k-points, cell with vacuum) on 16 vCPUs, summing to 9.8 min.", "r²SCAN single point, 3 runs (6 atoms): from 39 s (1,815 k-points) to 3.3 min (2,178 k-points) on 4 vCPUs, summing to 6.6 min.", "Together these used 6.2 vCPU-hours.", "These runs were for 6 cuts of its faces together."]}}